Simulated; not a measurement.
{"formula": "Ba2Bi", "space_group": "P4/nmm", "property": "effective masses", "method": {"name": "r²SCAN+rVV10 without spin–orbit coupling or phonons, as the bare bands' conductivity masses, averaged over each edge's carriers at 300 K", "program": "The DFT code and BoltzTraP2 26.3.1", "known_error": "We have no test on magnets, whose masses depend strongly on the functional."}, "notes": ["A carrier's mass is the harmonic mean over directions.", "The distance to the next band is the least at one k-point, among the states within 0.1 eV of the edge.", "Spin–orbit coupling on its heavy atoms can change the masses markedly.", "The moments are held in their order, which a real crystal may have lost at 300 K. Another order, even of nearly the same energy, can halve or double a heavy mass.", "The remaining notes are on the crystal's structure and ground state.", "Without spin–orbit coupling, the gap in r²SCAN+rVV10 of a compound of Pb, Bi or Po can be far wider than the real one, as it is in PbTe and Bi₂Te₃.", "r²SCAN+rVV10 can choose the wrong magnetic order, or give one to a crystal that really has none."], "caution": "Some of these results are doubtful; see the notes after them.", "structure": {"origin_choice": 2, "cell": {"a": 5.223, "c": 9.717}, "sites": [["Ba", "2a", 0.75, 0.25, 0], ["Ba", "2c", 0.25, 0.25, 0.3588], ["Bi", "2c", 0.25, 0.25, 0.7295]], "relaxed_in": "r²SCAN+rVV10", "starting_structure": "a calculated one from the Alexandria database"}, "values": {"electron_mass_mₑ": 0.36, "electron_masses_by_direction_mₑ": {"in the ab plane": 0.26, "along c": 1.7}, "electron_density_of_states_mass_mₑ": 0.41, "effective_density_of_conduction_states_at_300_K_per_cm3": 6.7e+18, "distance_to_the_next_conduction_band_of_its_spin_eV": 0.0, "hole_mass_mₑ": 1.3, "hole_masses_by_direction_mₑ": {"in the ab plane": 1.2, "along c": 1.6}, "hole_density_of_states_mass_mₑ": 4.1, "effective_density_of_valence_states_at_300_K_per_cm3": 2.1e+20, "distance_to_the_next_valence_band_of_its_spin_eV": 0.0}, "ground_state": {"method": "r²SCAN+rVV10", "program": "dft", "energy_above_hull_meV_per_atom": 25, "magnetic_order": "antiferromagnetic"}, "notes_on_the_results": {"notes": ["The magnetic cell is twice as large as the crystal's primitive cell. That folds the bands, so the next band can be the same one, brought from another wavevector.", "A check of the slopes at some points suggests that the interpolation makes the electrons about 8% too heavy."]}, "run_times": {"this_property": ["r²SCAN+rVV10 single point with band energies, 7 runs (12 atoms, 196 k-points, spin-polarised): from 12 s (bands at 1 k-point) to 64 s (bands at 320 k-points) on 16 vCPUs (AMD EPYC), summing to 4.6 min.", "BoltzTraP2, band interpolation and Boltzmann transport (12 atoms, 16 bands, 558 irreducible k-points): 15 s on 4 vCPUs (Intel Xeon).", "Together these used 75 vCPU-minutes."]}}